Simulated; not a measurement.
{"material": "amorphous Hf₅₄Mg₃₄Si₁₂ oxide", "family": "amorphous high-κ oxides", "design": {"base": "Hf", "second": "Si", "second_percent": 12, "third": "Mg", "third_percent": 34, "fourth": null, "fourth_percent": 0, "nitrogen": 0}, "nominal_atomic_percent": {"Hf": 20.3, "Mg": 12.78, "O": 62.41, "Si": 4.51}, "method": "One cell of this glass, which learned potentials quenched from the melt and DFT then relaxed. One cell's values scatter about the glass's. Springs kept the hot anions from pairing. So fast a quench leaves more disorder than a real glass has, and the composition may really crystallise or unmix. VASP then calculated the cells in r²SCAN+rVV10 at one k-point, without spin. A cell counts as relaxed if no force is over 0.15 eV/Å. A learned potential proposes how the ions follow a strain or a field, and directions in which it slides are pinned. That can leave one cell's modulus a fifth too high. The moduli are Voigt's averages, an upper bound. Neighbours are counted within 1.32 times the cation's usual distance to its three nearest anions, and their means are over the cations. The mean bond length averages each kind of bond's median. The formation energy is from the elements' crystals and molecules, whose runs had their own cutoff and k-meshes, with no correction. The electrons' responses are plain r²SCAN's. The spectrum is of independent electrons on a finer mesh, with the empty bands raised by HSE06's shift. Tauc's line is fitted where α is 30,000 to 200,000 per cm, and no gap is given where it ends well below the cells' lowest transitions. The index is at 633 nm, from ε∞ in a finite field, with that spectrum's dispersion.", "check_against_measurements": {"summary": "Against measurements on dense films and bulk glasses of oxides and oxynitrides, this method's mean error, and its root-mean-square error in a change, were: density 1% low and 5% (45 cases); Young's modulus 18% low and 21% (29 cases); index 1% high and 3% (34 cases); dielectric constant κ 3% low and 37% (76 cases); Tauc gap 13% low and 23% (31 cases, and 1 with no value). Over amorphous materials of all sorts, they were 1% high and 2% for 50 bond lengths, and 1% high and 13% for 53 coordination numbers. No formation energy or thermal conductivity was compared.", "properties": {"density": {"bar": "met", "least_change_taken_as_resolved": "12%"}, "Young's modulus": {"bar": "missed, with an error in a change of 21% (23% among films), against a bar of 11% and 64% for predicting no change", "least_change_taken_as_resolved": "26%"}, "refractive index": {"bar": "missed, with an error in a change of 4.1% among films, against a bar of 3.5% and 19% for predicting no change", "least_change_taken_as_resolved": "7%"}, "dielectric constant κ": {"bar": "missed, with an error in a change of 37% (45% among films), against a bar of 15% and 90% for predicting no change", "least_change_taken_as_resolved": "57%"}, "Tauc gap": {"bar": "missed, with an error in a change of 23%, against a bar of 9% and 39% for predicting no change", "least_change_taken_as_resolved": "26%"}, "mean bond length": {"bar": "missed, with an error in a change of 2.7% among films, against a bar of 2% and 22% for predicting no change", "least_change_taken_as_resolved": "4%"}, "mean coordination number": {"bar": "missed, with an error in a change of 13% (15% among films), against a bar of 10% and 69% for predicting no change", "least_change_taken_as_resolved": "17%"}}}, "atoms_in_the_cell": {"Hf": 20, "Mg": 13, "O": 63, "Si": 5}, "density_g_per_cm3": 6.851, "youngs_modulus_gpa": 134.463, "mean_coordination": 5.474, "mean_bond_length_angstrom": 2.031, "formation_energy_ev_per_atom": -3.393, "static_dielectric_constant": 15.195, "refractive_index": 1.902, "tauc_gap_ev": 5.671, "bulk_modulus_gpa": 104.559, "shear_modulus_gpa": 52.293, "electronic_dielectric_constant": 3.528, "hse06_gap_between_levels_at_gamma_ev": 5.307, "failures": [], "structure_from_the_learned_potential": {"cubic_cell_side_angstrom": 10.719, "positions_angstrom": {"Hf": [[0.674, 2.722, 3.958], [8.622, 7.674, 3.241], [3.849, 6.683, 0.243], [3.132, 4.491, 5.027], [6.862, 6.732, 5.732], [10.62, 4.445, 10.099], [6.077, 5.188, 2.906], [1.357, 10.217, 2.585], [0.872, 1.11, 9.658], [5.739, 3.76, 10.464], [8.382, 9.918, 10.641], [6.889, 0.29, 3.023], [1.564, 9.559, 6.391], [9.598, 0.106, 4.853], [2.452, 6.734, 7.981], [2.941, 3.637, 9.184], [1.309, 6.443, 2.832], [4.023, 1.208, 4.343], [2.883, 9.464, 9.974], [8.346, 3.247, 5.232]], "Mg": [[5.492, 3.723, 6.817], [2.994, 3.688, 1.967], [9.043, 10.209, 7.902], [8.152, 4.537, 7.952], [5.646, 9.345, 8.59], [6.581, 1.469, 8.333], [3.693, 1.017, 7.666], [0.214, 3.223, 7.004], [10.071, 6.518, 5.986], [7.929, 2.391, 0.872], [7.537, 6.465, 0.391], [5.827, 6.357, 8.739], [0.009, 7.656, 0.213]], "O": [[1.665, 10.698, 0.443], [4.823, 6.24, 5.215], [9.741, 0.479, 9.754], [9.521, 6.299, 9.952], [8.819, 8.257, 1.088], [3.369, 10.319, 2.909], [8.645, 6.609, 7.52], [8.234, 5.741, 2.126], [5.599, 6.256, 1.096], [1.61, 4.411, 3.287], [7.314, 10.352, 9.035], [2.373, 6.486, 4.591], [6.208, 8.504, 6.651], [0.834, 9.592, 4.463], [6.562, 3.714, 1.583], [1.48, 5.136, 8.975], [4.334, 2.863, 5.483], [4.072, 8.029, 3.536], [10.312, 6.616, 3.801], [8.539, 9.67, 3.536], [8.067, 1.488, 4.175], [10.143, 2.034, 5.509], [0.925, 7.498, 6.987], [0.962, 8.335, 1.929], [9.343, 3.655, 0.832], [7.958, 0.54, 1.304], [4.25, 7.843, 9.014], [10.482, 10.37, 6.656], [7.06, 5.06, 9.692], [5.698, 10.35, 4.675], [8.595, 7.612, 5.261], [6.734, 7.08, 3.639], [7.048, 4.653, 4.624], [6.369, 5.42, 7.166], [4.259, 5.318, 9.506], [5.397, 1.558, 2.971], [4.673, 2.804, 8.4], [6.877, 2.287, 10.015], [1.903, 7.578, 9.906], [7.325, 2.842, 6.939], [3.297, 8.202, 6.283], [9.552, 4.548, 6.195], [2.472, 1.983, 3.277], [1.564, 3.419, 5.62], [5.543, 0.261, 7.146], [5.907, 9.475, 2.066], [1.223, 2.937, 10.544], [0.013, 5.586, 1.395], [3.737, 8.62, 1.002], [7.969, 10.439, 6.22], [7.219, 7.698, 9.514], [9.82, 3.473, 8.655], [3.792, 3.238, 0.245], [2.906, 0.289, 5.921], [4.276, 4.485, 3.26], [9.659, 3.789, 3.385], [2.627, 5.757, 1.365], [9.581, 8.704, 9.16], [3.199, 5.119, 7.02], [10.717, 0.893, 3.11], [4.271, 10.612, 9.334], [1.896, 2.145, 8.186], [1.707, 10.196, 8.487]], "Si": [[9.488, 4.714, 2.066], [6.386, 10.065, 6.112], [3.712, 7.368, 4.962], [8.735, 7.331, 8.923], [4.401, 9.138, 2.411]]}}, "structure_relaxed_by_dft": {"cubic_cell_side_angstrom": 10.686, "positions_angstrom": {"Hf": [[0.658, 2.723, 3.95], [8.594, 7.655, 3.224], [3.834, 6.658, 0.236], [3.127, 4.463, 5.008], [6.864, 6.695, 5.72], [10.598, 4.433, 10.071], [6.059, 5.174, 2.9], [1.362, 10.233, 2.571], [0.853, 1.112, 9.625], [5.73, 3.748, 10.449], [8.324, 9.868, 10.589], [6.873, 0.297, 2.994], [1.537, 9.527, 6.375], [9.569, 0.105, 4.828], [2.45, 6.71, 7.953], [2.942, 3.621, 9.148], [1.327, 6.442, 2.828], [4.022, 1.187, 4.329], [2.859, 9.437, 9.95], [8.315, 3.231, 5.228]], "Mg": [[5.466, 3.708, 6.809], [2.979, 3.651, 1.961], [8.995, 10.206, 7.874], [8.121, 4.5, 7.944], [5.598, 9.321, 8.543], [6.517, 1.468, 8.312], [3.667, 1.014, 7.626], [0.217, 3.204, 6.99], [10.047, 6.489, 5.961], [7.944, 2.383, 0.85], [7.52, 6.447, 0.392], [5.816, 6.346, 8.714], [0.018, 7.618, 0.231]], "O": [[1.648, 10.683, 0.449], [4.82, 6.209, 5.206], [9.694, 0.481, 9.744], [9.501, 6.274, 9.901], [8.806, 8.225, 1.082], [3.372, 10.287, 2.899], [8.588, 6.6, 7.479], [8.207, 5.736, 2.12], [5.582, 6.224, 1.095], [1.607, 4.393, 3.274], [7.263, 10.327, 8.982], [2.363, 6.458, 4.601], [6.18, 8.471, 6.624], [0.821, 9.573, 4.446], [6.572, 3.696, 1.596], [1.479, 5.112, 8.935], [4.325, 2.843, 5.469], [4.047, 7.994, 3.529], [10.277, 6.568, 3.767], [8.503, 9.647, 3.516], [8.036, 1.495, 4.152], [10.105, 2.03, 5.497], [0.911, 7.472, 6.962], [0.98, 8.334, 1.929], [9.343, 3.651, 0.849], [7.931, 0.535, 1.28], [4.233, 7.816, 8.986], [10.439, 10.362, 6.643], [7.046, 5.059, 9.669], [5.67, 10.302, 4.635], [8.59, 7.606, 5.239], [6.709, 7.074, 3.632], [7.04, 4.66, 4.616], [6.351, 5.391, 7.153], [4.261, 5.293, 9.477], [5.376, 1.562, 2.948], [4.668, 2.776, 8.379], [6.881, 2.292, 9.97], [1.903, 7.541, 9.881], [7.292, 2.822, 6.925], [3.288, 8.169, 6.291], [9.519, 4.532, 6.205], [2.449, 1.947, 3.265], [1.558, 3.407, 5.612], [5.502, 0.267, 7.099], [5.902, 9.429, 2.042], [1.237, 2.928, 10.514], [0.027, 5.597, 1.381], [3.727, 8.588, 0.993], [7.934, 10.412, 6.185], [7.201, 7.694, 9.501], [9.791, 3.429, 8.648], [3.792, 3.225, 0.252], [2.893, 0.27, 5.895], [4.258, 4.461, 3.247], [9.626, 3.8, 3.399], [2.615, 5.738, 1.365], [9.548, 8.692, 9.113], [3.209, 5.086, 7.013], [10.662, 0.91, 3.086], [4.245, 10.587, 9.302], [1.897, 2.129, 8.149], [1.685, 10.158, 8.461]], "Si": [[9.477, 4.726, 2.076], [6.353, 10.029, 6.079], [3.707, 7.34, 4.966], [8.711, 7.315, 8.884], [4.394, 9.099, 2.401]]}}, "run_times": ["melt and quench on the learned potential PET-MAD-S 1.6 (with VASP's single points, to correct its pressure), 6 runs (98 to 101 atoms): 6,036 to 9,902 s each on 4 vCPUs (AMD EPYC).", "r²SCAN+rVV10 relaxation in VASP, 6 runs (98 to 101 atoms): 266 to 395 s each on 16 vCPUs (AMD EPYC, Intel Xeon).", "r²SCAN response to a field in VASP, 4 runs (101 atoms): 746 to 2,400 s each on 16 vCPUs (AMD EPYC, Intel Xeon).", "r²SCAN+rVV10 force constants in VASP, 4 runs (101 atoms): 721 to 980 s each on 16 vCPUs (AMD EPYC).", "r²SCAN+rVV10 elastic constants in VASP, 6 runs (98 to 101 atoms): 674 to 1,117 s each on 16 vCPUs (AMD EPYC, Intel Xeon).", "HSE06 levels in VASP, 4 runs (101 atoms): 121 to 176 s each on 16 vCPUs (AMD EPYC, Intel Xeon).", "r²SCAN optical spectrum in VASP, 4 runs (101 atoms): 435 to 739 s each on 16 vCPUs (AMD EPYC, Intel Xeon)."]}